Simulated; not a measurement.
{"formula": "C10H8BCl2N2", "space_group": "P-1", "property": "band gap", "method": {"name": "HSE06, without phonons or spin–orbit coupling, but for the values that name the coupling", "program": "dft", "known_error": ""}, "notes": ["The change that spin–orbit coupling makes to the gap is from HSE06 made self-consistent with it.", "Coordinates of k are in the reciprocal axes of the conventional cell."], "values": {"band_gap_eV": 0.32, "gap_type": "indirect", "valence_top_at": "zone-boundary point k = (0, 0.5, 0.5)", "conduction_bottom_at": "zone-boundary point k = (0.5, 0, 0.5)", "least_direct_gap_eV": 0.39, "least_direct_gap_at": "zone-boundary point k = (0, 0.5, 0)", "band_gap_with_spin_orbit_eV": 0.32, "least_direct_gap_with_spin_orbit_eV": 0.39}, "structure": {"cell": {"a": 6.831, "b": 8.61, "c": 9.281, "alpha": 68.48, "beta": 77.07, "gamma": 85.9}, "sites": [["C", "2i", 0.153, 0.2011, 0.3843], ["C", "2i", 0.1732, 0.3663, 0.3601], ["C", "2i", 0.1715, 0.1509, 0.2533], ["C", "2i", 0.2049, 0.2699, 0.1016], ["C", "2i", 0.2235, 0.4366, 0.0808], ["C", "2i", 0.2665, 0.5818, 0.9415], ["C", "2i", 0.2943, 0.6045, 0.7823], ["C", "2i", 0.33, 0.8713, 0.8752], ["C", "2i", 0.3421, 0.7623, 0.6691], ["C", "2i", 0.3608, 0.897, 0.7173], ["H", "2i", 0.1239, 0.1115, 0.5045], ["H", "2i", 0.1619, 0.4116, 0.4561], ["H", "2i", 0.1571, 0.0205, 0.2705], ["H", "2i", 0.2181, 0.2359, -0.0015], ["H", "2i", 0.278, 0.4986, 0.7494], ["H", "2i", 0.34, 0.9701, 0.9191], ["H", "2i", 0.3599, 0.7814, 0.5448], ["H", "2i", 0.3985, 1.0217, 0.6319], ["B", "2i", 0.2279, 0.6695, 0.1641], ["N", "2i", 0.2082, 0.4824, 0.2117], ["N", "2i", 0.284, 0.7172, 0.9857], ["Cl", "2i", 0.0221, 0.2333, 0.7754], ["Cl", "2i", 0.4138, 0.7346, 0.2511]], "relaxed_in": "r²SCAN+rVV10", "starting_structure": "a measured one from the Crystallography Open Database"}, "ground_state": {"method": "r²SCAN+rVV10", "program": "dft", "energy_above_hull_meV_per_atom": 233, "band_gap_eV": 0.13, "magnetic_order": "none"}, "run_times": {"this_property": ["HSE06 single point with band energies, 2 runs (46 atoms, 36 k-points, bands at 7 k-points): 30 to 37 s each on 32 vCPUs (AMD EPYC).", "HSE06 single point with band energies, 2 runs (46 atoms, 12 k-points, bands at 7 k-points): 24 to 28 s each on 16 vCPUs (AMD EPYC).", "r²SCAN+SOC single point with band energies (46 atoms, 36 k-points, with a search for the band edges over many further k-points): 29 s on 16 vCPUs (AMD EPYC).", "HSE06+SOC single point with band energies, 2 runs (46 atoms, 12 k-points): 88 s (bands at 3 k-points) and 2.2 min (bands at 7 k-points) on 32 vCPUs (AMD EPYC).", "r²SCAN single point, 2 runs (46 atoms): 7 s (24 k-points) and 15 s (96 k-points) on 16 vCPUs (AMD EPYC).", "r²SCAN single point with band energies, 3 runs (46 atoms, 45 k-points): from 12 s (bands at 30 k-points) to 23 s (bands at 185 k-points) on 16 vCPUs (AMD EPYC), summing to 55 s.", "Together these used 3.3 vCPU-hours."]}}